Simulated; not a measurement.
{"formula": "PtSi2", "space_group": "Cmce", "property": "optical response and colour of a metal", "method": {"name": "r²SCAN", "program": "dft", "known_error": "In our tests on 21 metals, its reflectance near 633 nm missed the measured one by 4 percentage points in the median, but by 19 to 28 in copper, TiN and AuAl₂, and in an earlier test by 38 in VN."}, "notes": ["The spectrum is that of independent particles, without local fields or spin–orbit coupling. The free electrons' damping isn't calculated, but taken as 0.1 eV. The transitions between bands are smeared by 0.1 eV, and their lifetimes, which would smooth peaks and dips, are left out.", "A reflectance is a flat surface's at normal incidence, and the colour is that of its mirror reflection in daylight. They and ε are means over polarisations. The film is free-standing and has that mean ε, and the sunlight is AM1.5G. The sphere is far smaller than the wavelength, and a value for a range is a mean over photon energy. The dip is the lowest clear local minimum from 390 to 750 nm, and its place is only rough.", "The lowest plasmon is taken as the first energy at which ε₁ rises through zero with an ε₂ under 2, or under 5 if that zero is sharp. The strongest peak of energy loss can lie far higher. Over 8 eV ε₁ often grazes zero, so the plasmon can be many eV wide, and another zero could have counted. Its energy hasn't been tested against measurement."], "structure": {"cell": {"a": 11.13, "b": 5.775, "c": 5.773}, "sites": [["Pt", "8d", 0.1248, 0, 0], ["Si", "8e", 0.25, 0.2456, 0.25], ["Si", "8f", 0, 0.1464, 0.3531]], "relaxed_in": "r²SCAN", "starting_structure": "a guess, made by putting other elements into a known structure and scaling its cell"}, "values": {"unscreened_plasma_energy_of_free_electrons_eV": 4.38, "least_unscreened_plasma_energy_over_polarisations_eV": 3.44, "polarisation_of_plasmon_and_onset": "along c", "lowest_plasmon_eV": 20.92, "interband_onset_eV": null, "reflectance_percent": {"450 nm": 44, "550 nm": 43, "633 nm": 44, "650 nm": 44}, "permittivity_at_633_nm": {"ε1": 6.5, "ε2": 14}, "dip_in_reflectance": {"wavelength_nm": 480, "reflectance_percent": 42}, "interband_ε2": {"0.5 eV": 42, "0.75 eV": 38, "1 eV": 27, "1.25 eV": 18, "1.5 eV": 18, "2 eV": 14, "3 eV": 18, "5 eV": 11}, "colour_CIELAB": {"L*": 71, "a*": 1, "b*": -1, "C*": 2}, "sunlight_absorbed_by_an_opaque_piece_percent": 48, "daylight_through_a_10_nm_film_percent": 30, "width_of_hyperbolic_range_eV": 0.0, "absorption_of_a_small_sphere_in_water_um2_per_um3": {"400 to 700 nm": 11, "700 to 1350 nm": 6.7}, "mean_interband_ε2_from_800_to_2500_nm": 28}, "ground_state": {"method": "r²SCAN", "program": "dft", "energy_above_hull_meV_per_atom": 130, "magnetic_order": "none"}, "notes_on_the_results": {"notes": ["The free electrons' plasma energy is 4.38 eV (3.4 along a, 4.7 along b and 4.9 along c). The plasmon is given for light polarised along c, where the crystal conducts best. That polarisation's ε₁ first rises through zero at 1.57 eV, but with an ε₂ of 17 that is too damped to count as a plasmon. The lowest zero that is sharp, or has little loss, is the plasmon at 20.92 eV.", "Up to 8 eV, the mean ε₂ of the transitions between bands has a local peak of 19 at 3.7 eV. For light polarised along c, the ε₂ of the transitions between bands is already over 1 at 0.3 eV, the lowest energy that is looked at, so no onset is given. A clear window, in which it stays under 1 just above the plasmon, is looked for only where the plasmon lies under 5 eV.", "The absorption of a small sphere of it in water has no strong, clear peak between 0.5 and 5 eV, but rises to 45 μm² per μm³ by 5 eV. The sphere's plasmon needs ε₁ near −3.5 and a small ε₂.", "From 0.62 eV to 1.75 eV, ε₁ is negative for one polarisation and positive for another, and that is the widest of several such stretches. But to count as hyperbolic it has to be larger in size than ε₂ in both, and no such range is 0.05 eV wide. Within that stretch it comes nearest at 1.25 eV, where ε is 6.6 + 17i along a, −5.6 + 20i along b and −7.3 + 19i along c.", "The remaining notes are on the crystal's structure and ground state.", "Another structure of this formula, one built by analogy with a form of NiSi₂, in space group Fm-3m, lies 99 meV per atom below the crystal."]}, "run_times": {"this_property": ["r²SCAN single point with independent-particle optics (12 atoms, 320 k-points, 160-point k-mesh for the optics, 131 bands, k·p interpolation between the k-points): 95 s on 4 vCPUs (AMD EPYC)."]}}